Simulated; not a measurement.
{"formula": "Hg3NbF6", "space_group": "P-31m", "property": "optical response and colour of a metal", "method": {"name": "r²SCAN+rVV10", "program": "dft", "known_error": "In our tests on 21 metals, its reflectance near 633 nm missed the measured one by 4 percentage points in the median, but by 19 to 28 in copper, TiN and AuAl₂, and in an earlier test by 38 in VN."}, "notes": ["The spectrum is that of independent particles, without local fields or spin–orbit coupling. The free electrons' damping isn't calculated, but taken as 0.1 eV. The transitions between bands are smeared by 0.1 eV, and their lifetimes, which would smooth peaks and dips, are left out.", "The lowest plasmon is taken as the first energy at which ε₁ rises through zero with an ε₂ under 2, or under 5 if that zero is sharp. The strongest peak of energy loss can lie far higher."], "values": {"unscreened_plasma_energy_of_free_electrons_eV": 5.8, "least_unscreened_plasma_energy_over_polarisations_eV": 0.11, "polarisation_of_plasmon_and_onset": "across c", "lowest_plasmon_eV": 3.96, "interband_onset_eV": 1.18, "width_of_clear_window_above_plasmon_eV": 2.27, "reflectance_percent": {"450 nm": 62, "550 nm": 65, "633 nm": 66, "650 nm": 66}, "permittivity_at_633_nm": {"ε1": -5.6, "ε2": 0.92}, "interband_ε2": {"0.5 eV": 0.02, "0.75 eV": 0.01, "1 eV": 0.1, "1.25 eV": 0.94, "1.5 eV": 1.0, "2 eV": 0.46, "3 eV": 0.32, "5 eV": 0.53}, "plasmonic_quality_−ε1/ε2_at_633_nm": 6.1, "colour_CIELAB": {"L*": 84, "a*": 0, "b*": 2, "C*": 2}, "sunlight_absorbed_by_an_opaque_piece_percent": 35, "daylight_through_a_10_nm_film_percent": 72, "width_of_hyperbolic_range_eV": 3.42, "absorption_of_a_small_sphere_in_water_um2_per_um3": {"400 to 700 nm": 79, "700 to 1350 nm": 0.95}, "mean_interband_ε2_from_800_to_2500_nm": 0.43}, "structure": {"cell": {"a": 5.047, "c": 7.419}, "sites": [["Hg", "1a", 0, 0, 0], ["Hg", "2c", "1/3", "2/3", 0], ["Nb", "1b", 0, 0, 0.5], ["F", "6k", 0.3044, 0, 0.3475]], "relaxed_in": "r²SCAN+rVV10", "starting_structure": "a calculated one from the Materials Project"}, "ground_state": {"method": "r²SCAN+rVV10", "program": "dft", "energy_above_hull_meV_per_atom": 0, "magnetic_order": "none"}, "notes_on_the_results": {"notes": ["A reflectance is a flat surface's at normal incidence, and the colour is that of its mirror reflection in daylight. They and ε are means over polarisations. The film is free-standing, and the sunlight is AM1.5G. The sphere is far smaller than the wavelength, and a value for a range is a mean over photon energy.", "The crystal is so anisotropic that the film is calculated from the whole tensor of ε, and not from its mean. The film's value is the daylight that passes through flat grains which are much wider than the wavelength, averaged over all their orientations, for unpolarised light that falls face on. A single crystal 10 nm thick would pass 42 to 84%, depending on its orientation. A film whose grains are far smaller than its thickness would pass 67%, by Bruggeman's effective medium. We haven't tested either model of the grains against a measured film, and grains of a size between them can give a value outside both.", "The free electrons' plasma energy is 5.80 eV (7.1 across c and 0.1 along c). The plasmon is given for light polarised across c, where the crystal conducts best. With the transitions between bands, the lowest plasmon lies at 3.96 eV, where that polarisation's ε₁ rises through zero and ε₂, with the free electrons' part, is 0.50. By axis, the lowest plasmons are: 3.96 eV across c and none under 8 eV along c.", "Up to 8 eV, the mean ε₂ of the transitions between bands has local peaks of 1.1 at 1.4 eV and 6.1 at 6.8 eV. For light polarised across c, the ε₂ of the transitions between bands first reaches 1 at 1.18 eV. It stays under 1 from the plasmon up to 6.23 eV, which is a clear window of 2.27 eV.", "At 633 nm, by axis, ε is −10 + 1.3i across c and 4.0 + 0.05i along c. Depending on the polarisation, it reflects 93% across c and 11% along c, a contrast of 82 points.", "Between 0.5 and 5 eV, a small sphere of it in water absorbs with its most prominent peak at 2.81 eV, where its cross-section for each volume is 324 μm² per μm³ and ε is −3.5 + 0.62i for the polarisation that absorbs most. The sphere's plasmon needs ε₁ near −3.5 and a small ε₂.", "From 0.3 eV, the lowest energy that is looked at, to 3.72 eV the crystal is hyperbolic: ε₁ is negative for one polarisation and positive for another, and in both larger in size than ε₂. The loss matters least at 1.02 eV, where ε is −44 + 4.9i across c and 3.8 + 0.00i along c. Its upper end is set by the negative ε₁, and just beyond it ε is −0.48 + 0.48i across c.", "Correlation, which makes the electrons of a narrow d band heavier, is left out, so the real plasma energies are probably lower. Local fields would change ε most for light polarised perpendicular to its layers."]}, "run_times": {"this_property": ["r²SCAN+rVV10 single point with independent-particle optics (10 atoms, 384 k-points, 55 empty bands): 16 min on 4 vCPUs (AMD EPYC)."]}}